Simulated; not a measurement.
{"formula": "LaAl3(BO3)4", "space_group": "R32", "property": "vacancy", "of": {"defect": "Al vacancy", "charge": 0}, "method": {"name": "r²SCAN supercell, relaxed in a fixed cell", "program": "dft", "known_error": "In 25 pure metals the vacancy's energy was 0.3 eV from the measured one on average and up to 1.1 eV off, and five vacancies other than O's in compounds with a gap were 0.2 to 1.1 eV too low; no alloy or metallic compound was checked, and of magnetic compounds only two oxides, whose O vacancies were 0.3 and 0.9 eV too high."}, "notes": ["It is in a supercell of 120 atoms that repeats every 11.1 Å.", "In the compound the chemical potential of Al is at most its element's, and wherever it is lower, the vacancy costs less by as much.", "Only the neutral defect was calculated, though in a crystal with a gap a charged one may cost less.", "The remaining notes are on the crystal's structure and ground state.", "The gap in r²SCAN is typically 20 to 30% too narrow, by our tests."], "caution": "Some of these results are doubtful; see the notes after them.", "values": {"formation_energy_with_its_atom_put_in_its_element_eV": 13.32, "the_same_with_no_atom_moved_eV": 14.92, "element_as": "fcc Al (space group Fm-3m)", "change_of_net_moment_muB": 1.0}, "structure": {"cell": {"a": 9.366, "c": 7.357}, "sites": [["La", "3a", 0, 0, 0], ["Al", "9d", 0.5567, 0, 0], ["B", "3b", 0, 0, 0.5], ["B", "9e", 0.4402, 0, 0.5], ["O", "9e", 0.589, 0, 0.5], ["O", "9e", 0.8514, 0, 0.5], ["O", "18f", 0.0345, 0.2225, 0.195]], "relaxed_in": "r²SCAN", "starting_structure": "a calculated one from the Alexandria database"}, "ground_state": {"method": "r²SCAN", "program": "dft", "energy_above_hull_meV_per_atom": 0, "magnetic_order": "none"}, "notes_on_the_results": {"notes": ["Relaxing moves the nearest atoms: 6 O by between 0.15 Å inwards and 0.39 Å outwards. The distances that shorten by 0.4 Å or more, to under 3.6 Å, are 2 La–O from 3.08 to 2.67 Å, 1 O–O from 2.72 to 1.46 Å, 1 La–O from 3.93 to 3.48 Å, 1 B–B from 3.00 to 2.59 Å, 2 B–O from 3.16 to 2.34 Å, 2 Al–O from 4.05 to 3.50 Å and 4 more, which may include new bonds.", "The crystal's gap in r²SCAN is 5.41 eV, and the vacancy leaves 1.0 electrons in it, about 0.4 eV above the valence band, and 1.0 empty states in it, about 0.4 eV above the valence band, and 2.0 empty states in it, about 4.0 eV above the valence band. Further empty levels lie down to about 0.3 eV under the conduction band.", "Many real oxides, nitrides and halides trap a hole on one or two anions beside a cation's vacancy, and a functional without exact exchange tends to spread it. So such a vacancy's empty levels may lie much deeper in the gap, and nothing here shows that it is a shallow acceptor.", "A learned potential (PET-OMat) gave DFT its first guess, and found no other low minimum by pushing the atoms around this vacancy. Seven further starting structures for DFT had a new bond between two of the vacancy's anions, or one anion moved into the empty site. One of the first kind gave the lowest form. Also relaxed: the same site from its first guess, 0.27 eV higher (its largest move is O's 0.32 Å); the same site from a starting structure with bonded anions, 0.33 eV higher (its largest move is O's 1.49 Å and its shortest new contact is O–O at 1.47 Å); the same site from a starting structure with an anion in the empty site, 1.01 eV higher (its largest move is O's 2.56 Å, its shortest new contact is O–O at 1.35 Å and its highest filled level lies about 0.7 eV above the valence band); the same site from a starting structure with an anion in the empty site, 2.49 eV higher."]}, "run_times": {"this_property": ["The learned potential PET-OMat, relaxations of a supercell with a vacancy (119 atoms, 1 defect position): 3.8 min on 16 vCPUs (AMD EPYC).", "r²SCAN relaxation in a fixed cell, 19 runs (8 k-points): from 25 s (120 atoms, 5 steps) to 4.8 min (119 atoms, spin-polarised, 11 steps) on 16 vCPUs, summing to 38 min.", "r²SCAN single point, 29 runs (119 atoms, spin-polarised): from 31 s (8 k-points) to 5.2 min (3×3×3 k-mesh) on 16 vCPUs, summing to 42 min.", "r²SCAN single point, 2 runs (20 atoms): 17 s (48 k-points) and 38 s (162 k-points) on 4 vCPUs (Intel Xeon).", "Together these used 22 vCPU-hours.", "Its runs, timed or not, include those on the perfect crystal, but not any shared ones behind its element's energy."]}}